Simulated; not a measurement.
{"series": "Ir(cyclo[CH2CHCHCHCHCH])(MeCp)* → Ir(MeCp)* + cyclo[CH2CHCHCHCHCH]* (MeCp is methylcyclopentadienyl, C6H7), on the clean faces of conductors", "what_changes": "the face", "about": "These values are gathered from the members' own records, and the series may have further members that aren't given here. A pair of members is compared in the methods that have both. The methods disagree on it if two put it in opposite orders, each by more than any stated margin, and it's otherwise too close to tell if one is within that margin. Signs are counted likewise. A percentage is null where the mean size is within the margin. Agreement between methods doesn't show that they're right.", "quantities": [{"quantity": "the reaction's energy, in eV", "methods_and_checks": ["Plane-wave PAW DFT. rev-vdW-DF2 made the structures and vibrations, from starts that learned potentials proposed, and r²SCAN+rVV10, optB88-vdW and RPBE are single points on those structures. optB88-vdW is close kin to rev-vdW-DF2, so their agreement shows little, and RPBE has no dispersion, so it binds large fragments too weakly. A star marks what is adsorbed. Each fragment is alone in its cell on a clean face, where a film that grows is crowded and rough. Energies are electronic, with no zero-point energy unless they say so. Against 9 binding energies of H, O and small molecules on Ru, Rh and Ir, derived from measurements, the mean absolute error was 0.33 eV (29% of the mean size) in rev-vdW-DF2, 0.49 (43%) in r²SCAN+rVV10, 0.33 (29%) in optB88-vdW and 0.29 (25%) in RPBE. In rev-vdW-DF2, all of them were too strong. RPBE's error is mostly that of NH₃ and two alkanes, which it binds too weakly or not at all. In rev-vdW-DF2, 7 differences between them of over 0.2 eV (0.61 on average) were 25% off, and 100% had the right sign. So rev-vdW-DF2 missed our pass mark (0.2 eV and 25%, with differences under 50% off and 85% right in sign). Trends between faces are barely tested. No measured case had a halogen, a precursor or a large ligand, or was on Mo or a compound. In all 26 whole reactions that were checked against tabulated enthalpies (of metal halides, carbonyls and RuO₄), all four methods put the way from the gaseous precursor to the film too far uphill, by a mean 1.6 to 1.9 eV a molecule (47% to 57% of the mean size). Their spread doesn't show this error, and how it's shared among the steps is unknown."], "members": [{"member": "Ir(100)", "note": "Ir(cyclo[CH2CHCHCHCHCH])(MeCp)* is 0.29 eV higher in rev-vdW-DF2 in the lowest pose found with no bond past the usual limit. Ir(cyclo[CH2CHCHCHCHCH])(MeCp)* has a ring that lies on the slab, and holds its Ir by only one carbon, so it's well on the way to splitting.", "rev-vdW-DF2": -0.87, "r²SCAN+rVV10": -0.87, "optB88-vdW": -1.0, "RPBE": -1.75}, {"member": "Ir(111)", "note": "Ir(cyclo[CH2CHCHCHCHCH])(MeCp)* has a ring that lies on the slab, and holds its Ir by only one carbon, so it's well on the way to splitting.", "rev-vdW-DF2": -0.78, "r²SCAN+rVV10": -0.84, "optB88-vdW": -0.82, "RPBE": -1.55}, {"member": "Ir(211)", "note": "Ir(cyclo[CH2CHCHCHCHCH])(MeCp)* has a ring that lies on the slab, and holds its Ir by only one carbon, so it's well on the way to splitting. Ir(cyclo[CH2CHCHCHCHCH])(MeCp)* has a pose 0.35 eV lower in rev-vdW-DF2 that counts as broken, though its Ir–C distance is only 2.71 Å, so its energy depends on where a bond is taken to end.", "rev-vdW-DF2": -0.73, "r²SCAN+rVV10": -0.79, "optB88-vdW": -0.75, "RPBE": -0.98}], "agreement": {"margin": 0.05, "all methods but RPBE": {"on_each_member's_sign": {"agree": 3, "disagree": 0}, "on_each_pair's_order": {"agree": 1, "disagree": 0, "too_close_to_tell": 2}}, "all methods": {"on_each_member's_sign": {"agree": 3, "disagree": 0}, "on_each_pair's_order": {"agree": 1, "disagree": 0, "too_close_to_tell": 2}}, "r²SCAN+rVV10 against rev-vdW-DF2": {"on_each_member's_sign": {"agree": 3, "disagree": 0}, "on_each_pair's_order": {"agree": 1, "disagree": 0, "too_close_to_tell": 2}, "mean_difference": -0.04, "mean_absolute_difference_as_percent_of_the_mean_size": 5.0, "mean_absolute_difference_in_changes_between_members_as_percent_of_their_mean_size": 42.9}, "optB88-vdW against rev-vdW-DF2": {"on_each_member's_sign": {"agree": 3, "disagree": 0}, "on_each_pair's_order": {"agree": 2, "disagree": 0, "too_close_to_tell": 1}, "mean_difference": -0.0633, "mean_absolute_difference_as_percent_of_the_mean_size": 8.0, "mean_absolute_difference_in_changes_between_members_as_percent_of_their_mean_size": 78.6}, "RPBE against rev-vdW-DF2": {"on_each_member's_sign": {"agree": 3, "disagree": 0}, "on_each_pair's_order": {"agree": 2, "disagree": 0, "too_close_to_tell": 1}, "mean_difference": -0.633, "mean_absolute_difference_as_percent_of_the_mean_size": 79.8, "mean_absolute_difference_in_changes_between_members_as_percent_of_their_mean_size": 450.0}}}, {"quantity": "the barrier, as the rise from the reactants to the highest of them, the top and the products, in eV", "methods_and_checks": ["Plane-wave PAW DFT. rev-vdW-DF2 made the structures and vibrations, from starts that learned potentials proposed, and r²SCAN+rVV10, optB88-vdW and RPBE are single points on those structures. optB88-vdW is close kin to rev-vdW-DF2, so their agreement shows little, and RPBE has no dispersion, so it binds large fragments too weakly. A star marks what is adsorbed. Each fragment is alone in its cell on a clean face, where a film that grows is crowded and rough. Energies are electronic, with no zero-point energy unless they say so. Against 15 barriers of small molecules on Ru, Rh, Ir and NiAl, derived from measurements (three are those of functionals that match molecular beams, one of them RPBE), the mean absolute error was 0.41 eV (46% of the mean size) in rev-vdW-DF2, 0.50 (55%) in r²SCAN+rVV10, 0.35 (39%) in optB88-vdW and 0.16 (18%) in RPBE. On average rev-vdW-DF2 put the 7 from the gas 0.56 eV (77%) too low, the 5 splittings on the surface 0.29 eV (31%) too low and the 3 recombinations 0.28 eV (22%) too high. In rev-vdW-DF2, 29 differences between them of over 0.2 eV (0.87 on average) were 58% off, and 86% had the right sign. So rev-vdW-DF2 missed our pass mark (0.2 eV and 25%, with differences under 50% off and 85% right in sign). RPBE met it. Trends between faces are barely tested. No measured case had a halogen, a precursor or a large ligand, or was on Mo or a silicide. In all 26 whole reactions that were checked against tabulated enthalpies (of metal halides, carbonyls and RuO₄), all four methods put the way from the gaseous precursor to the film too far uphill, by a mean 1.6 to 1.9 eV a molecule (47% to 57% of the mean size). Their spread doesn't show this error, and how it's shared among the steps is unknown."]}]}